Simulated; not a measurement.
{"formula": "MgIn2Ga9", "space_group": "P4/mmm", "property": "optical response and colour of a metal", "method": {"name": "r²SCAN", "program": "dft", "known_error": "In our tests on 21 metals, its reflectance near 633 nm missed the measured one by 4 percentage points in the median, but by 19 to 28 in copper, TiN and AuAl₂, and in an earlier test by 38 in VN."}, "notes": ["The spectrum is that of independent particles, without local fields or spin–orbit coupling. The free electrons' damping isn't calculated, but taken as 0.1 eV. The transitions between bands are smeared by 0.1 eV, and their lifetimes, which would smooth peaks and dips, are left out.", "A reflectance is a flat surface's at normal incidence, and the colour is that of its mirror reflection in daylight. They and ε are means over polarisations. The film is free-standing and has that mean ε, and the sunlight is AM1.5G. The sphere is far smaller than the wavelength, and a value for a range is a mean over photon energy.", "The lowest plasmon is taken as the first energy at which ε₁ rises through zero with an ε₂ under 2, or under 5 if that zero is sharp. The strongest peak of energy loss can lie far higher. Over 8 eV ε₁ often grazes zero, so the plasmon can be many eV wide, and another zero could have counted. Its energy hasn't been tested against measurement."], "caution": "The crystal's structure or ground state is in some doubt; see the notes after the results.", "structure": {"cell": {"a": 3.945, "c": 15.278}, "sites": [["Mg", "1a", 0, 0, 0], ["In", "2g", 0, 0, 0.2997], ["Ga", "1c", 0.5, 0.5, 0], ["Ga", "2e", 0, 0.5, 0.5], ["Ga", "2h", 0.5, 0.5, 0.3679], ["Ga", "4i", 0, 0.5, 0.145]], "relaxed_in": "r²SCAN", "starting_structure": "a calculated one from the Alexandria database"}, "values": {"unscreened_plasma_energy_of_free_electrons_eV": 8.5, "least_unscreened_plasma_energy_over_polarisations_eV": 7.26, "polarisation_of_plasmon_and_onset": "across c", "lowest_plasmon_eV": 12.97, "interband_onset_eV": null, "reflectance_percent": {"450 nm": 89, "550 nm": 88, "633 nm": 87, "650 nm": 87}, "permittivity_at_633_nm": {"ε1": -45, "ε2": 25}, "interband_ε2": {"0.5 eV": 184, "0.75 eV": 110, "1 eV": 72, "1.25 eV": 55, "1.5 eV": 43, "2 eV": 23, "3 eV": 6.8, "5 eV": 1.7}, "plasmonic_quality_−ε1/ε2_at_633_nm": 1.8, "colour_CIELAB": {"L*": 95, "a*": 0, "b*": -1, "C*": 1}, "sunlight_absorbed_by_an_opaque_piece_percent": 12, "daylight_through_a_10_nm_film_percent": 10, "width_of_hyperbolic_range_eV": 0.0, "absorption_of_a_small_sphere_in_water_um2_per_um3": {"400 to 700 nm": 3.7, "700 to 1350 nm": 1.1}, "mean_interband_ε2_from_800_to_2500_nm": 84}, "ground_state": {"method": "r²SCAN", "program": "dft", "energy_above_hull_meV_per_atom": 120, "magnetic_order": "none"}, "notes_on_the_results": {"notes": ["The free electrons' plasma energy is 8.50 eV (9.1 across c and 7.3 along c). The plasmon is given for light polarised across c, where the crystal conducts best. With the transitions between bands, the lowest plasmon lies at 12.97 eV, where that polarisation's ε₁ rises through zero and ε₂, with the free electrons' part, is 0.10.", "For light polarised across c, the ε₂ of the transitions between bands is already over 1 at 0.3 eV, the lowest energy that is looked at, so no onset is given. A clear window, in which it stays under 1 just above the plasmon, is looked for only where the plasmon lies under 5 eV.", "At 633 nm, depending on the polarisation, it reflects 86% across c and 89% along c, a contrast of 3 points.", "The absorption of a small sphere of it in water has no strong, clear peak between 0.5 and 5 eV, but rises to 49 μm² per μm³ by 5 eV. The sphere's plasmon needs ε₁ near −3.5 and a small ε₂.", "The remaining notes are on the crystal's structure and ground state.", "The crystal's relaxation moved far from the starting structure.", "Started from a learned potential's guess instead, DFT relaxes the crystal into another form, with space group P4/mmm and 19.73 Å³ per atom, which is 12 meV per atom lower, and which the energy above the hull doesn't count."]}, "run_times": {"this_property": ["r²SCAN single point with independent-particle optics (12 atoms, 256 k-points, 128-point k-mesh for the optics, 151 bands, k·p interpolation between the k-points): 2.5 min on 4 vCPUs (Intel Xeon)."]}}